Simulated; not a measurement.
{"series": "SiHBr3* → SiHBr2* + Br*, on the clean faces of conductors", "what_changes": "the face", "about": "These values are gathered from the members' own records, and the series may have further members that aren't given here. A pair of members is compared in the methods that have both. The methods disagree on it if two put it in opposite orders, each by more than any stated margin, and it's otherwise too close to tell if one is within that margin. Signs are counted likewise. A percentage is null where the mean size is within the margin. Agreement between methods doesn't show that they're right.", "quantities": [{"quantity": "the reaction's energy, in eV", "methods_and_checks": ["Plane-wave PAW DFT. rev-vdW-DF2 made the structures and vibrations, from starts that learned potentials proposed, and r²SCAN+rVV10, optB88-vdW and RPBE are single points on those structures. optB88-vdW is close kin to rev-vdW-DF2, so their agreement shows little, and RPBE has no dispersion, so it binds large fragments too weakly. A star marks what is adsorbed. Each fragment is alone in its cell on a clean face, where a film that grows is crowded and rough. Energies are electronic, with no zero-point energy unless they say so. Against 9 binding energies of H, O and small molecules on Ru, Rh and Ir, derived from measurements, the mean absolute error was 0.33 eV (29% of the mean size) in rev-vdW-DF2, 0.49 (43%) in r²SCAN+rVV10, 0.33 (29%) in optB88-vdW and 0.29 (25%) in RPBE. In rev-vdW-DF2, all of them were too strong. RPBE's error is mostly that of NH₃ and two alkanes, which it binds too weakly or not at all. In rev-vdW-DF2, 7 differences between them of over 0.2 eV (0.61 on average) were 25% off, and 100% had the right sign. So rev-vdW-DF2 missed our pass mark (0.2 eV and 25%, with differences under 50% off and 85% right in sign). Trends between faces are barely tested. No measured case had a halogen, a precursor or a large ligand, or was on Mo or a compound."], "members": [{"member": "C49-TiSi₂(021)", "note": "SiHBr3* is taken as it lands from the gas, with no full bond from its Si to the slab. A form with one may be much lower, and may be the one in which it lands on another face.", "rev-vdW-DF2": -1.45, "r²SCAN+rVV10": -1.55, "optB88-vdW": -1.31, "RPBE": -0.89}, {"member": "C54-TiSi₂(111)", "note": "SiHBr3* is taken as it lands from the gas, with no full bond from its Si to the slab. A form with one may be much lower, and may be the one in which it lands on another face.", "rev-vdW-DF2": -0.84, "r²SCAN+rVV10": -0.73, "optB88-vdW": -0.71, "RPBE": -0.48}, {"member": "C54-TiSi₂(131)", "note": "SiHBr3* is taken as it lands from the gas, with no full bond from its Si to the slab. A form with one may be much lower, and may be the one in which it lands on another face.", "rev-vdW-DF2": -2.34, "r²SCAN+rVV10": -2.33, "optB88-vdW": -2.32, "RPBE": -2.06}, {"member": "HfSi(210)", "rev-vdW-DF2": -0.95, "r²SCAN+rVV10": -0.95, "optB88-vdW": -1.06, "RPBE": -0.98}, {"member": "Mo(110)", "note": "SiHBr3* is taken as it lands from the gas, with no full bond from its Si to the slab. A form with one may be much lower, and may be the one in which it lands on another face.", "rev-vdW-DF2": -2.63, "r²SCAN+rVV10": -2.94, "optB88-vdW": -2.5, "RPBE": -2.58}, {"member": "Mo₃Si(110)", "note": "SiHBr3* is taken as it lands from the gas, with no full bond from its Si to the slab. A form with one may be much lower, and may be the one in which it lands on another face.", "rev-vdW-DF2": -1.38, "r²SCAN+rVV10": -1.24, "optB88-vdW": -1.34, "RPBE": -1.06}, {"member": "Mo₅Si₃(110)", "note": "SiHBr3* is taken as it lands from the gas, with no full bond from its Si to the slab. A form with one may be much lower, and may be the one in which it lands on another face.", "rev-vdW-DF2": -2.23, "r²SCAN+rVV10": -2.3, "optB88-vdW": -2.13, "RPBE": -1.84}, {"member": "NbSi₂(10-12)", "note": "SiHBr3* is taken as it lands from the gas, with no full bond from its Si to the slab. A form with one may be much lower, and may be the one in which it lands on another face.", "rev-vdW-DF2": -1.35, "r²SCAN+rVV10": -1.33, "optB88-vdW": -1.15, "RPBE": -0.99}, {"member": "TaSi₂(10-12)", "note": "SiHBr3* is taken as it lands from the gas, with no full bond from its Si to the slab. A form with one may be much lower, and may be the one in which it lands on another face.", "rev-vdW-DF2": -1.19, "r²SCAN+rVV10": -1.29, "optB88-vdW": -1.04, "RPBE": -0.76}, {"member": "TiSi(210)", "rev-vdW-DF2": -0.68, "r²SCAN+rVV10": -0.65, "optB88-vdW": -0.78, "RPBE": -0.68}, {"member": "W(110)", "note": "SiHBr3* is taken as it lands from the gas, with no full bond from its Si to the slab. A form with one may be much lower, and may be the one in which it lands on another face.", "rev-vdW-DF2": -2.98, "r²SCAN+rVV10": -3.29, "optB88-vdW": -2.85, "RPBE": -3.05}, {"member": "ZrSi₂(021)", "note": "SiHBr3* is taken as it lands from the gas, with no full bond from its Si to the slab. A form with one may be much lower, and may be the one in which it lands on another face.", "rev-vdW-DF2": -1.77, "r²SCAN+rVV10": -1.9, "optB88-vdW": -1.66, "RPBE": -1.39}, {"member": "hexagonal MoSi₂(10-11)", "note": "SiHBr3* is taken as it lands from the gas, with no full bond from its Si to the slab. A form with one may be much lower, and may be the one in which it lands on another face. Br* moves an atom of the slab by 0.8 Å, so it doesn't simply lie on the face as that was cut. SiHBr2* moves an atom of the slab by 0.83 Å, so it doesn't simply lie on the face as that was cut. SiHBr2* is 0.14 eV higher in rev-vdW-DF2 in the lowest pose found with no bond past the usual limit.", "rev-vdW-DF2": -1.3, "r²SCAN+rVV10": -1.49, "optB88-vdW": -1.13, "RPBE": -0.55}, {"member": "tetragonal MoSi₂(110)", "rev-vdW-DF2": -0.41, "r²SCAN+rVV10": -0.39, "optB88-vdW": -0.38, "RPBE": -0.41}, {"member": "tetragonal MoSi₂(112)", "note": "SiHBr3* is taken as it lands from the gas, with no full bond from its Si to the slab. A form with one may be much lower, and may be the one in which it lands on another face.", "rev-vdW-DF2": -1.43, "r²SCAN+rVV10": -1.55, "optB88-vdW": -1.43, "RPBE": -1.38}, {"member": "tetragonal WSi₂(112)", "note": "SiHBr3* is taken as it lands from the gas, with no full bond from its Si to the slab. A form with one may be much lower, and may be the one in which it lands on another face.", "rev-vdW-DF2": -1.5, "r²SCAN+rVV10": -1.65, "optB88-vdW": -1.49, "RPBE": -1.46}], "agreement": {"margin": 0.05, "all methods but RPBE": {"on_each_member's_sign": {"agree": 16, "disagree": 0}, "on_each_pair's_order": {"agree": 108, "disagree": 3, "too_close_to_tell": 9}}, "all methods": {"on_each_member's_sign": {"agree": 16, "disagree": 0}, "on_each_pair's_order": {"agree": 100, "disagree": 12, "too_close_to_tell": 8}}, "r²SCAN+rVV10 against rev-vdW-DF2": {"on_each_member's_sign": {"agree": 16, "disagree": 0}, "on_each_pair's_order": {"agree": 111, "disagree": 1, "too_close_to_tell": 8}, "mean_difference": -0.0719, "mean_absolute_difference_as_percent_of_the_mean_size": 7.4, "mean_absolute_difference_in_changes_between_members_as_percent_of_their_mean_size": 18.7}, "optB88-vdW against rev-vdW-DF2": {"on_each_member's_sign": {"agree": 16, "disagree": 0}, "on_each_pair's_order": {"agree": 112, "disagree": 1, "too_close_to_tell": 7}, "mean_difference": 0.0719, "mean_absolute_difference_as_percent_of_the_mean_size": 6.4, "mean_absolute_difference_in_changes_between_members_as_percent_of_their_mean_size": 12.9}, "RPBE against rev-vdW-DF2": {"on_each_member's_sign": {"agree": 16, "disagree": 0}, "on_each_pair's_order": {"agree": 104, "disagree": 9, "too_close_to_tell": 7}, "mean_difference": 0.242, "mean_absolute_difference_as_percent_of_the_mean_size": 16.7, "mean_absolute_difference_in_changes_between_members_as_percent_of_their_mean_size": 34.0}}}, {"quantity": "the barrier, as the rise from the reactants to the highest of them, the top and the products, in eV", "methods_and_checks": ["Plane-wave PAW DFT. rev-vdW-DF2 made the structures and vibrations, from starts that learned potentials proposed, and r²SCAN+rVV10, optB88-vdW and RPBE are single points on those structures. optB88-vdW is close kin to rev-vdW-DF2, so their agreement shows little, and RPBE has no dispersion, so it binds large fragments too weakly. A star marks what is adsorbed. Each fragment is alone in its cell on a clean face, where a film that grows is crowded and rough. Energies are electronic, with no zero-point energy unless they say so. Against 15 barriers of small molecules on Ru, Rh, Ir and NiAl, derived from measurements (three are those of functionals that match molecular beams, one of them RPBE), the mean absolute error was 0.41 eV (46% of the mean size) in rev-vdW-DF2, 0.50 (55%) in r²SCAN+rVV10, 0.35 (39%) in optB88-vdW and 0.16 (18%) in RPBE. On average rev-vdW-DF2 put the 7 from the gas 0.56 eV (77%) too low, the 5 splittings on the surface 0.29 eV (31%) too low and the 3 recombinations 0.28 eV (22%) too high. In rev-vdW-DF2, 29 differences between them of over 0.2 eV (0.87 on average) were 58% off, and 86% had the right sign. So rev-vdW-DF2 missed our pass mark (0.2 eV and 25%, with differences under 50% off and 85% right in sign). RPBE met it. Trends between faces are barely tested. No measured case had a halogen, a precursor or a large ligand, or was on Mo or a silicide."], "members": [{"member": "C49-TiSi₂(021)", "note": "The saddle's mode hardly changes the reacting Si–Br distance, so it's mainly another motion, such as a turn, a slide or an approach to the slab. Further bonds part past its top. SiHBr3* is taken as it lands from the gas, with no full bond from its Si to the slab. A form with one may be much lower, and may be the one in which it lands on another face.", "rev-vdW-DF2": 0.14, "r²SCAN+rVV10": 0.2, "optB88-vdW": 0.22, "RPBE": 0.49}, {"member": "C54-TiSi₂(131)", "note": "Further bonds part past its top. SiHBr3* is taken as it lands from the gas, with no full bond from its Si to the slab. A form with one may be much lower, and may be the one in which it lands on another face. On PET-MAD the molecule broke as it landed in 23 of 112 tries, so it probably also has a faster way to split than this one.", "rev-vdW-DF2": 0.03, "r²SCAN+rVV10": 0.16, "optB88-vdW": 0.02, "RPBE": 0.08}, {"member": "HfSi(210)", "note": "On PET-MAD the molecule broke as it landed in 32 of 112 tries, so it probably also has a faster way to split than this one.", "rev-vdW-DF2": 0.05, "r²SCAN+rVV10": 0.1, "optB88-vdW": 0.02, "RPBE": 0.03}, {"member": "Mo(110)", "note": "SiHBr3* is taken as it lands from the gas, with no full bond from its Si to the slab. A form with one may be much lower, and may be the one in which it lands on another face. On PET-MAD the molecule broke as it landed in 73 of 112 tries, so it probably also has a faster way to split than this one.", "rev-vdW-DF2": 0.0, "r²SCAN+rVV10": 0.03, "optB88-vdW": 0.0, "RPBE": 0.02}, {"member": "Mo₃Si(110)", "note": "The reactants are still whole on both sides of this saddle, so it only changes how they're bound. SiHBr3* is taken as it lands from the gas, with no full bond from its Si to the slab. A form with one may be much lower, and may be the one in which it lands on another face. On PET-MAD the molecule broke as it landed in 15 of 112 tries, so it probably also has a faster way to split than this one.", "rev-vdW-DF2": 0.02, "r²SCAN+rVV10": 0.03, "optB88-vdW": 0.0, "RPBE": 0.0}, {"member": "Mo₅Si₃(110)", "note": "SiHBr3* is taken as it lands from the gas, with no full bond from its Si to the slab. A form with one may be much lower, and may be the one in which it lands on another face.", "rev-vdW-DF2": 0.33, "r²SCAN+rVV10": 0.42, "optB88-vdW": 0.36, "RPBE": 0.43}, {"member": "NbSi₂(10-12)", "note": "Further bonds part past its top. SiHBr3* is taken as it lands from the gas, with no full bond from its Si to the slab. A form with one may be much lower, and may be the one in which it lands on another face. ", "r²SCAN+rVV10": 0.31, "optB88-vdW": 0.32, "RPBE": 0.4}, {"member": "TaSi₂(10-12)", "note": "SiHBr3* is taken as it lands from the gas, with no full bond from its Si to the slab. A form with one may be much lower, and may be the one in which it lands on another face. ", "rev-vdW-DF2": 0.33, "r²SCAN+rVV10": 0.39, "optB88-vdW": 0.41, "RPBE": 0.43}, {"member": "TiSi(210)", "note": "On PET-MAD the molecule broke as it landed in 31 of 112 tries, so it probably also has a faster way to split than this one.", "rev-vdW-DF2": 0.13, "r²SCAN+rVV10": 0.19, "optB88-vdW": 0.09, "RPBE": 0.13}, {"member": "W(110)", "note": "SiHBr3* is taken as it lands from the gas, with no full bond from its Si to the slab. A form with one may be much lower, and may be the one in which it lands on another face. On PET-MAD the molecule broke as it landed in 73 of 112 tries, so it probably also has a faster way to split than this one.", "rev-vdW-DF2": 0.03, "r²SCAN+rVV10": 0.1, "optB88-vdW": 0.03, "RPBE": 0.07}, {"member": "ZrSi₂(021)", "note": "The saddle's mode hardly changes the reacting Si–Br distance, so it's mainly another motion, such as a turn, a slide or an approach to the slab. SiHBr3* is taken as it lands from the gas, with no full bond from its Si to the slab. A form with one may be much lower, and may be the one in which it lands on another face.", "rev-vdW-DF2": 0.12, "r²SCAN+rVV10": 0.19, "optB88-vdW": 0.19, "RPBE": 0.35}, {"member": "hexagonal MoSi₂(10-11)", "note": "The saddle's mode hardly changes the reacting Si–Br distance, so it's mainly another motion, such as a turn, a slide or an approach to the slab. Further bonds part past its top. SiHBr3* is taken as it lands from the gas, with no full bond from its Si to the slab. A form with one may be much lower, and may be the one in which it lands on another face. Br* moves an atom of the slab by 0.8 Å, so it doesn't simply lie on the face as that was cut. SiHBr2* moves an atom of the slab by 0.83 Å, so it doesn't simply lie on the face as that was cut. SiHBr2* is 0.14 eV higher in rev-vdW-DF2 in the lowest pose found with no bond past the usual limit.", "rev-vdW-DF2": 0.3, "r²SCAN+rVV10": 0.33, "optB88-vdW": 0.38, "RPBE": 0.6}, {"member": "tetragonal MoSi₂(110)", "note": "The saddle's mode hardly changes the reacting Si–Br distance, so it's mainly another motion, such as a turn, a slide or an approach to the slab. Further bonds part past its top. On PET-MAD the molecule broke as it landed in 14 of 112 tries, so it probably also has a faster way to split than this one.", "rev-vdW-DF2": 0.27, "r²SCAN+rVV10": 0.3, "optB88-vdW": 0.32, "RPBE": 0.34}, {"member": "tetragonal MoSi₂(112)", "note": "SiHBr3* is taken as it lands from the gas, with no full bond from its Si to the slab. A form with one may be much lower, and may be the one in which it lands on another face.", "rev-vdW-DF2": 0.37, "r²SCAN+rVV10": 0.47, "optB88-vdW": 0.46, "RPBE": 0.57}, {"member": "tetragonal WSi₂(112)", "note": "SiHBr3* is taken as it lands from the gas, with no full bond from its Si to the slab. A form with one may be much lower, and may be the one in which it lands on another face.", "rev-vdW-DF2": 0.33, "r²SCAN+rVV10": 0.41, "optB88-vdW": 0.43, "RPBE": 0.52}]}]}